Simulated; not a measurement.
{"formula": "Ti4CN2", "space_group": "Cmcm", "property": "electric field gradients and quadrupole couplings", "method": {"name": "r²SCAN", "program": "dft", "known_error": "In our tests on 74 crystals, 83 quadrupole couplings of various elements lay typically 10% from the measured ones, and within 25% four times in five, though small ones can be far off."}, "notes": ["The gradients are for atoms at rest. Vzz is the tensor's principal value of largest size. A coupling is the size of eQVzz/h, for the isotope's tabulated quadrupole moment Q (Stone, IAEA, INDC(NDS)-0833, 2021). A site's number counts its element's sites in the structure's order."], "caution": "Some of these results are doubtful; see the notes after them.", "values": {"sites": {"Ti1": {"Vzz_1e21_V_per_m2": 4.68, "asymmetry": 0.06, "isotope": "49Ti", "quadrupole_coupling_size_MHz": 27.9, "highest_NQR_line_MHz": 5.98}, "Ti2": {"Vzz_1e21_V_per_m2": -0.76, "asymmetry": 0.48, "isotope": "49Ti", "quadrupole_coupling_size_MHz": 4.52, "highest_NQR_line_MHz": 0.946}, "Ti3": {"Vzz_1e21_V_per_m2": -2.63, "asymmetry": 0.42, "isotope": "49Ti", "quadrupole_coupling_size_MHz": 15.7, "highest_NQR_line_MHz": 3.31}, "C": {"Vzz_1e21_V_per_m2": 1.89, "asymmetry": 0.66}, "N": {"Vzz_1e21_V_per_m2": -0.71, "asymmetry": 0.1, "Vzz_axis": "towards a neighbouring Ti", "isotope": "14N", "quadrupole_coupling_size_MHz": 0.353, "highest_NQR_line_MHz": 0.274}}}, "structure": {"cell": {"a": 2.999, "b": 9.801, "c": 10.083}, "sites": [["Ti", "4a", 0, 0, 0], ["Ti", "4c", 0, 0.4484, 0.25], ["Ti", "8f", 0, 0.2762, 0.6187], ["C", "4c", 0, 0.1012, 0.25], ["N", "8f", 0, 0.3626, 0.0654]], "relaxed_in": "r²SCAN", "starting_structure": "a calculated one from the Alexandria database"}, "ground_state": {"method": "r²SCAN", "program": "dft", "energy_above_hull_meV_per_atom": 94, "magnetic_order": "none"}, "notes_on_the_results": {"notes": ["Among the atoms of N, Vzz lies along 2 different directions.", "By Löwdin's projections, N's p orbital along the axis of Vzz holds 1.43 electrons, and the two across it 1.42 each on average. These counts move charge from anions to cations, so they compare only between sites with like neighbours, and to about 0.03 electron. In our tests an imbalance of under 0.2 electron followed the gradient poorly.", "At Ti1, Ti2, Ti3 and C, a coarser mesh of k-points may change the gradient by up to a quarter, or by 0.04 × 10²¹ V/m² where it is small."]}, "run_times": {"this_property": ["r²SCAN single point with electric field gradients, 2 runs (14 atoms): 7 s (640 k-points) and 14 s (1,500 k-points) on 16 vCPUs (AMD EPYC).", "r²SCAN single point (14 atoms, 640 k-points): 12 s on 16 vCPUs (AMD EPYC).", "Together these used 8.8 vCPU-minutes."]}}